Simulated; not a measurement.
{"formula": "CeNiNpO6", "space_group": "P-31c", "property": "Bader charges", "method": {"name": "r²SCAN+U (U = 1 eV on Ce, 2.4 eV on Ni and 1 eV on Np), with Bader's analysis of the density", "program": "our DFT code", "known_error": "In our tests on over 100 crystals, our DFT code's and VASP's mean charges of an element differed by 0.01 e in the median, and by about 0.3 e at most, in perchlorates, where our DFT code's match a calculation with all the electrons."}, "notes": ["A Bader charge is not an oxidation state: in a salt it's usually smaller, and in an alloy it also counts how the atoms share the space.", "Our own script averages the atoms' charges, and gives any maximum of the density on a bond between two like atoms of a non-metal or metalloid to those atoms.", "The values leave out spin–orbit coupling.", "The remaining notes are on the crystal's structure and ground state.", "The ground state's moments on neptunium are the spins alone, without the orbital moments that spin–orbit coupling brings. The real moments on neptunium, and their order, may be quite different, or they may vanish.", "In our tests on oxides, the gap in r²SCAN with a U missed measured ones by 0.5 eV on average, and was about as often too wide as too narrow.", "With spin–orbit coupling a gap in r²SCAN+U is usually too narrow, so it needn't be nearer the real one than the gap without.", "r²SCAN+U can choose the wrong magnetic order, or give one to a crystal that really has none."], "caution": "The crystal's structure or ground state is in some doubt; see the notes after the results.", "structure": {"cell": {"a": 5.268, "c": 10.033}, "sites": [["Ce", "2b", 0, 0, 0], ["Ni", "2c", "1/3", "2/3", 0.25], ["Np", "2d", "2/3", "1/3", 0.25], ["O", "12i", 0.0012, 0.3464, 0.6362]], "relaxed_in": "r²SCAN+U (U = 1 eV on Ce, 2.4 eV on Ni and 1 eV on Np)", "starting_structure": "a calculated one from the Alexandria database"}, "values": {"mean_charges_e": {"Ce": 2.5, "Ni": 1.35, "Np": 2.82, "O": -1.11}, "mean_basin_volumes_Å3": {"Ce": 16.1, "Ni": 8.7, "Np": 13.7, "O": 13.7}}, "ground_state": {"method": "r²SCAN+U", "program": "our DFT code", "energy_above_hull_meV_per_atom": 54, "magnetic_order": "ferrimagnetic", "kind_of_order_is_decided_in_this_method": false}, "notes_on_the_results": {"notes": ["The remaining notes are on the crystal's structure and ground state.", "The magnetic order is undecided, since the lowest states are too close to rank with confidence.", "The gap depends on the order: in r²SCAN+U and on the same k-points, another state, with opposed spins and no net moment, has a gap that is 0.05 eV wider."]}, "run_times": {"this_property": ["Our DFT code, r²SCAN+U single point with Bader charges (18 atoms, 196 k-points, spin-polarised): 51 s on 16 vCPUs (Intel Xeon)."]}}